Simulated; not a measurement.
{"formula": "ErScO2Se", "space_group": "P2_1/m", "property": "band gap", "method": {"name": "HSE06, without phonons or spin–orbit coupling", "program": "our DFT code", "known_error": "In our tests on six semiconductors with 4f electrons in the core, HSE06's gap was narrower than the measured one, mostly an edge of absorption, by 0.35 eV on average and by up to 0.6."}, "notes": ["HSE06's band edges were sought on its k-mesh, at points where the ground state's bands lie at or near their edges, and where its own levels pointed to a narrower gap. So a place that symmetry doesn't fix is usually taken from those bands, and is only rough.", "Real 4f levels can lie within the gap, and absorb light below it.", "Coordinates of k are in the reciprocal axes of the conventional cell.", "The remaining notes are on the crystal's structure and ground state.", "Er is calculated as trivalent, with its 4f electrons held in the core, so their moment and levels are left out. Its PAW file is pslibrary's, regenerated with an added f projector that was set by agreement with VASP."], "structure": {"cell": {"a": 6.303, "b": 3.901, "c": 7.258, "beta": 109.87}, "sites": [["Er", "2e", 0.1857, 0.25, 0.4317], ["Sc", "2e", 0.1595, 0.25, 0.9243], ["O", "2e", 0.9729, 0.25, 0.1074], ["O", "2e", 0.9841, 0.25, 0.6307], ["Se", "2e", 0.5355, 0.25, 0.2559]], "relaxed_in": "r²SCAN", "starting_structure": "a calculated one from the Alexandria database"}, "values": {"band_gap_eV": 3.29, "gap_type": "indirect", "valence_top_at": "Γ", "conduction_bottom_at": "near k = (0.5, 0.45, −0.5)", "least_direct_gap_eV": 3.78, "least_direct_gap_at": "zone-boundary point k = (0.5, 0, 0)"}, "ground_state": {"method": "r²SCAN", "program": "our DFT code", "energy_above_hull_meV_per_atom": 0, "band_gap_eV": 2.76, "magnetic_order_without_4f_moments": "none"}, "run_times": {"this_property": ["Our DFT code, HSE06 single point with band energies (10 atoms, 54 k-points, bands at 7 k-points): 2.6 min on 16 vCPUs (Intel Xeon)."]}}